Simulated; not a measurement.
{"formula": "Cs2TeBr6", "space_group": "Fm-3m", "property": "Bader charges", "method": {"name": "r²SCAN+rVV10, with Bader's analysis of the density", "program": "our DFT code", "known_error": "In our tests on over 100 crystals, our DFT code's and VASP's mean charges of an element differed by 0.01 e in the median, and by about 0.3 e at most, in perchlorates, where our DFT code's match a calculation with all the electrons."}, "notes": ["A Bader charge is not an oxidation state: in a salt it's usually smaller, and in an alloy it also counts how the atoms share the space.", "Our own script averages the atoms' charges, and gives any maximum of the density on a bond between two like atoms of a non-metal or metalloid to those atoms.", "The values leave out spin–orbit coupling.", "The remaining notes are on the crystal's structure and ground state.", "The gap of a halide in r²SCAN+rVV10 is typically 25 to 35% too narrow, by our tests."], "structure": {"cell": {"a": 10.866}, "sites": [["Cs", "8c", 0.25, 0.25, 0.25], ["Te", "4a", 0, 0, 0], ["Br", "24e", 0.2499, 0, 0]], "relaxed_in": "r²SCAN+rVV10", "starting_structure": "a measured one from the Crystallography Open Database"}, "values": {"mean_charges_e": {"Cs": 0.86, "Te": 1.42, "Br": -0.52}, "mean_basin_volumes_Å3": {"Cs": 37.9, "Te": 19.3, "Br": 37.6}}, "ground_state": {"method": "r²SCAN+rVV10", "program": "our DFT code", "energy_above_hull_meV_per_atom": 0, "magnetic_order": "none"}, "run_times": {"this_property": ["Our DFT code, r²SCAN+rVV10 single point with Bader charges (9 atoms, 5×5×5 k-mesh): 15 s on 4 vCPUs (AMD EPYC)."]}}